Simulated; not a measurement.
{"formula": "La3CSe2", "space_group": "C2/c", "property": "plasma frequency and Fermi velocity", "method": {"name": "r²SCAN+rVV10", "program": "The DFT code and BoltzTraP2 26.3.1", "known_error": "In our tests on 28 metals, its plasma frequencies missed the measured ones by 13% in the median and were mostly too high, most of all in the magnets Fe and FeSn, at 1.7 and 2.6 times the measured."}, "notes": ["BoltzTraP2 interpolated the bands from 3958 irreducible k-points. The sums over the Fermi surface are at 300 K, without spin–orbit coupling. The plasma frequency is Drude's, unscreened. All electrons are taken to have one mean free path λ, which isn't calculated. Correlations that make electrons heavier are left out."], "caution": "The crystal's structure or ground state is in some doubt; see the notes after the results.", "values": {"plasma_frequency_eV": 3.13, "rms_fermi_velocity_1e5_m_per_s": 5.33, "resistivity_times_mean_free_path_1e-16_ohm_m2": 27.3, "lowest_plasma_frequency_eV": 2.9, "highest_plasma_frequency_eV": 3.24, "resistivity_times_mean_free_path_along_best_axis_1e-16_ohm_m2": 25.2, "resistivity_times_mean_free_path_along_worst_axis_1e-16_ohm_m2": 31.3}, "structure": {"cell": {"a": 13.431, "b": 6.026, "c": 8.076, "beta": 107.44}, "sites": [["La", "4e", 0, 0.032, 0.25], ["La", "8f", 0.1397, 0.4996, 0.57], ["C", "4e", 0, 0.4538, 0.25], ["Se", "8f", 0.1748, 0.0006, 0.0874]], "relaxed_in": "r²SCAN+rVV10", "starting_structure": "a calculated one from the Alexandria database"}, "ground_state": {"method": "r²SCAN+rVV10", "program": "dft", "energy_above_hull_meV_per_atom": 34, "magnetic_order": "none"}, "notes_on_the_results": {"notes": ["The plasma frequency is 3.24 eV along b, 3.23 at 15° from c and 2.90 at 15° from the normal to the bc plane, with a root mean square of 3.13. On their own k-mesh, these sums have 0.34 states per eV and atom at the Fermi level.", "The resistivity times λ is 25.2 × 10⁻¹⁶ Ω m² along b, 26.1 at 11° from c and 31.3 at 11° from the normal to the bc plane, with a harmonic mean of 27.3.", "The remaining notes are on the crystal's structure and ground state.", "Another structure of this formula, one from Alexandria in space group Fddd, lies 29 meV per atom below the crystal."]}, "run_times": {"this_property": ["r²SCAN+rVV10 single point with band energies, 11 runs (12 atoms, 180 k-points): from 17 s (bands at 320 k-points) to 74 s (bands at 1,319 k-points) on 16 vCPUs, summing to 6.7 min.", "BoltzTraP2, band interpolation and Boltzmann transport, 4 runs (12 atoms, 5 bands): from 4 s (72 irreducible k-points) to 13 s (1,414 irreducible k-points) on 4 vCPUs (AMD EPYC), summing to 30 s.", "BoltzTraP2, band interpolation and Boltzmann transport (12 atoms, 5 bands, 3,958 irreducible k-points): 41 s on 32 vCPUs (Intel Xeon).", "Together these used 2.2 vCPU-hours."]}}